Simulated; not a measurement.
{"formula": "Sr3Fe2WO9", "space_group": "C2/m", "property": "orbital make-up of the electronic states", "method": {"name": "r²SCAN+U (U = 2.5 eV on Fe and 3 eV on W), with Löwdin's projections of the states", "program": "our DFT code", "known_error": "In our tests on eleven compounds of Cr to Ni, VASP's U, which acts on other orbitals than our DFT code's, gave the d states 1 to 9 points more of the valence edge, in one made the lowest empty state another band's, and moved the d states' centre up by up to 0.4 eV and the anion's p down by up to 0.6 in the five where those were compared, while another choice of orbitals often changes a share by 10 to 60% of itself."}, "notes": ["Our DFT code projects the states on free atoms' orbitals, made orthogonal by Löwdin's method, and our own script averages over energy, so counts and shares are approximate.", "A shell's centre is the mean energy of the middle 80% of its filled states, over all its element's atoms, and its marks are the means around their 10% and 90% points. Its count includes its share of the bonds, so a formally empty shell has one too.", "What a shell has below the lowest energy that is counted, as in the 2s bands of N, O and F, is left out, so its count can be short.", "Energies are from the valence-band top, and states are counted down to −12 eV. A shell may have gaps between its marks, so its centre is a mean and needn't be a level. Weight in a distant band can pull a mark far out, and the centre too.", "The U lowers the filled states of the shell that it acts on and raises the empty ones, so these figures depend on its size.", "The shares of the highest filled and the lowest empty state are means over any states that are degenerate with them. Those within 0.3 eV can differ, since a flatter band nearby can outweigh that state.", "The rest of the states lies in shells that aren't named, such as most elements' outer s, or in no orbital, as between the atoms. Most metals' empty p shells aren't projected on, so their neighbours' counts and shares take in part of that weight.", "The empty d shell of Sr is projected on for the shares, and not for the counts.", "The d shell of Sr is wide enough to take in part of the neighbours' states, so its weight in the filled states can be too high.", "These states are calculated without spin–orbit coupling, which would split W 5d.", "The remaining notes are on the crystal's structure and ground state.", "In our tests on oxides, the gap in r²SCAN with a U missed measured ones by 0.5 eV on average, and was about as often too wide as too narrow.", "r²SCAN+U can choose the wrong magnetic order, or give one to a crystal that really has none."], "structure": {"cell": {"a": 17.591, "b": 7.945, "c": 5.555, "beta": 108.25}, "sites": [["Sr", "4g", 0, 0.233, 0], ["Sr", "8j", 0.159, 0.2408, 0.657], ["Fe", "2c", 0, 0, 0.5], ["Fe", "2d", 0, 0.5, 0.5], ["Fe", "4i", 0.1641, 0, 0.164], ["W", "4i", 0.3326, 0, 0.8348], ["O", "4h", 0, 0.2555, 0.5], ["O", "4i", 0.0778, 0, 0.3056], ["O", "4i", 0.0936, 0, 0.8237], ["O", "4i", 0.2419, 0, 0.5362], ["O", "4i", 0.2661, 0, 0.0486], ["O", "4i", 0.4014, 0, 0.6253], ["O", "4i", 0.4257, 0, 0.1282], ["O", "8j", 0.1694, 0.2585, 0.169]], "relaxed_in": "r²SCAN+U (U = 2.5 eV on Fe and 3 eV on W)", "starting_structure": "a guess, made by putting other elements into another crystal's structure, and relaxing or resizing it with learned potentials"}, "values": {"filled_shells": {"Fe 3d": {"electrons_per_atom": 5.7, "centre_eV": -5.55, "lower_mark_eV": -7.0, "upper_mark_eV": -1.6}, "W 5d": {"electrons_per_atom": 3.0, "centre_eV": -5.11, "lower_mark_eV": -6.5, "upper_mark_eV": -3.7}, "O 2p": {"electrons_per_atom": 5.1, "centre_eV": -2.77, "lower_mark_eV": -5.6, "upper_mark_eV": -0.9}}, "shares_within_0.3_eV_of_the_valence_band_top_percent": {"O 2p": 76, "Fe 3d": 18, "W 5d": 1, "Sr 4d": 1, "the rest": 4}, "shares_within_0.3_eV_of_the_conduction_band_bottom_percent": {"Fe 3d": 63, "W 5d": 21, "O 2p": 11, "Sr 4d": 2, "the rest": 2}, "shares_of_the_highest_filled_state_percent": {"O 2p": 79, "Fe 3d": 16, "W 5d": 1, "Sr 4d": 1, "the rest": 3}, "shares_of_the_lowest_empty_state_percent": {"Fe 3d": 64, "W 5d": 24, "O 2p": 8, "Sr 4d": 2, "the rest": 2}}, "ground_state": {"method": "r²SCAN+U", "program": "our DFT code", "energy_above_hull_meV_per_atom": 0, "magnetic_order": "antiferromagnetic"}, "run_times": {"this_property": ["Our DFT code, r²SCAN+U single point with density of states, 2 runs (60 atoms, 60 k-points, 280-point k-mesh for the density of states, spin-polarised): 11 to 12 min each on 16 vCPUs (AMD EPYC).", "Of these, the runs added for the analysis of the shells (methods run: r²SCAN+U) used 2.8 vCPU-hours.", "Of these, the runs added for the analysis of the band edges (methods run: r²SCAN+U) used 3.1 vCPU-hours.", "A calculation may also rest on runs that weren't added for it."]}}